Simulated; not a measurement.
{"formula": "ScAu2In2", "space_group": "Pmmn", "property": "optical response and colour of a metal", "method": {"name": "r²SCAN", "program": "dft", "known_error": "In our tests on 21 metals, its reflectance near 633 nm missed the measured one by 4 percentage points in the median, but by 19 to 28 in copper, TiN and AuAl₂, and in an earlier test by 38 in VN."}, "notes": ["The spectrum is that of independent particles, without local fields or spin–orbit coupling. The free electrons' damping isn't calculated, but taken as 0.1 eV. The transitions between bands are smeared by 0.1 eV, and their lifetimes, which would smooth peaks and dips, are left out.", "A reflectance is a flat surface's at normal incidence, and the colour is that of its mirror reflection in daylight. They and ε are means over polarisations. The film is free-standing and has that mean ε, and the sunlight is AM1.5G. The sphere is far smaller than the wavelength, and a value for a range is a mean over photon energy.", "r²SCAN puts the filled d bands of Au too high, so any transitions from them begin too low, in a true metal by some tenths of an eV.", "The lowest plasmon is taken as the first energy at which ε₁ rises through zero with an ε₂ under 2, or under 5 if that zero is sharp. The strongest peak of energy loss can lie far higher. Over 8 eV ε₁ often grazes zero, so the plasmon can be many eV wide, and another zero could have counted. Its energy hasn't been tested against measurement."], "values": {"unscreened_plasma_energy_of_free_electrons_eV": 4.17, "least_unscreened_plasma_energy_over_polarisations_eV": 2.05, "polarisation_of_plasmon_and_onset": "along b", "lowest_plasmon_eV": 11.14, "interband_onset_eV": null, "reflectance_percent": {"450 nm": 55, "550 nm": 60, "633 nm": 63, "650 nm": 62}, "permittivity_at_633_nm": {"ε1": -4.6, "ε2": 32}, "interband_ε2": {"0.5 eV": 56, "0.75 eV": 28, "1 eV": 25, "1.25 eV": 28, "1.5 eV": 28, "2 eV": 30, "3 eV": 14, "5 eV": 5.0}, "plasmonic_quality_−ε1/ε2_at_633_nm": 0.14, "colour_CIELAB": {"L*": 82, "a*": 1, "b*": 5, "C*": 5}, "sunlight_absorbed_by_an_opaque_piece_percent": 39, "daylight_through_a_10_nm_film_percent": 19, "width_of_hyperbolic_range_eV": 0.1, "absorption_of_a_small_sphere_in_water_um2_per_um3": {"400 to 700 nm": 14, "700 to 1350 nm": 4.6}, "mean_interband_ε2_from_800_to_2500_nm": 30}, "structure": {"origin_choice": 2, "cell": {"a": 4.762, "b": 4.781, "c": 9.521}, "sites": [["Sc", "2a", 0.25, 0.25, 0.171], ["Au", "2b", 0.25, 0.75, 0.0147], ["Au", "2b", 0.25, 0.75, 0.6656], ["In", "2a", 0.25, 0.25, 0.5014], ["In", "2a", 0.25, 0.25, 0.827]], "relaxed_in": "r²SCAN", "starting_structure": "a calculated one from the Alexandria database"}, "ground_state": {"method": "r²SCAN", "program": "dft", "energy_above_hull_meV_per_atom": 31, "magnetic_order": "none"}, "notes_on_the_results": {"notes": ["The free electrons' plasma energy is 4.17 eV (4.6 along a, 5.2 along b and 2.0 along c). The plasmon is given for light polarised along b, where the crystal conducts best. That polarisation's ε₁ first rises through zero at 1.43 eV, but with an ε₂ of 16 that is too damped to count as a plasmon. The lowest zero that is sharp, or has little loss, is the plasmon at 11.14 eV.", "Up to 8 eV, the mean ε₂ of the transitions between bands has a local peak of 32 at 1.8 eV. For light polarised along b, the ε₂ of the transitions between bands is already over 1 at 0.3 eV, the lowest energy that is looked at, so no onset is given. A clear window, in which it stays under 1 just above the plasmon, is looked for only where the plasmon lies under 5 eV.", "At 633 nm, by axis, ε is −6.8 + 18i along a, 0.18 + 27i along b and −7.1 + 51i along c. Depending on the polarisation, it reflects 60% along a, 58% along b and 70% along c, a contrast of 11 points by the unrounded values.", "The absorption of a small sphere of it in water has no strong, clear peak between 0.5 and 5 eV, but rises to 106 μm² per μm³ by 5 eV. The sphere's plasmon needs ε₁ near −3.5 and a small ε₂.", "From 0.88 eV to 0.98 eV the crystal is hyperbolic: ε₁ is negative for one polarisation and positive for another, and in both larger in size than ε₂. The loss matters least at 0.93 eV, where ε is −3.8 + 31i along a, −27 + 24i along b and 25 + 23i along c. Its lower end is set by the positive ε₁, and just beyond it ε is 23 + 23i along c. Its upper end is set by the negative ε₁, and just beyond it ε is −22 + 22i along b."]}, "run_times": {"this_property": ["r²SCAN single point with independent-particle optics (10 atoms, 294 k-points, 147-point k-mesh for the optics, 148 bands, k·p interpolation between the k-points): 1.8 min on 4 vCPUs (AMD EPYC)."]}}